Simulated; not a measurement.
{"formula": "Sc2Ir5InB2", "space_group": "P4/mbm", "property": "optical response and colour of a metal", "method": {"name": "r²SCAN", "program": "dft", "known_error": "In our tests on 21 metals, its reflectance near 633 nm missed the measured one by 4 percentage points in the median, but by 19 to 28 in copper, TiN and AuAl₂, and in an earlier test by 38 in VN."}, "notes": ["The spectrum is that of independent particles, without local fields or spin–orbit coupling. The free electrons' damping isn't calculated, but taken as 0.1 eV. The transitions between bands are smeared by 0.1 eV, and their lifetimes, which would smooth peaks and dips, are left out.", "A reflectance is a flat surface's at normal incidence, and the colour is that of its mirror reflection in daylight. They and ε are means over polarisations. The film is free-standing and has that mean ε, and the sunlight is AM1.5G. The sphere is far smaller than the wavelength, and a value for a range is a mean over photon energy.", "The lowest plasmon is taken as the first energy at which ε₁ rises through zero with an ε₂ under 2, or under 5 if that zero is sharp. The strongest peak of energy loss can lie far higher. Over 8 eV ε₁ often grazes zero, so the plasmon can be many eV wide, and another zero could have counted. Its energy hasn't been tested against measurement."], "structure": {"cell": {"a": 9.522, "c": 3.098}, "sites": [["Sc", "4g", 0.1766, 0.6766, 0], ["Ir", "2c", 0, 0.5, 0.5], ["Ir", "8j", 0.0709, 0.2244, 0.5], ["In", "2a", 0, 0, 0], ["B", "4g", 0.3778, 0.8778, 0]], "relaxed_in": "r²SCAN", "starting_structure": "a calculated one from the Alexandria database"}, "values": {"unscreened_plasma_energy_of_free_electrons_eV": 1.64, "least_unscreened_plasma_energy_over_polarisations_eV": 1.17, "polarisation_of_plasmon_and_onset": "along c", "lowest_plasmon_eV": 20.32, "interband_onset_eV": null, "reflectance_percent": {"450 nm": 47, "550 nm": 53, "633 nm": 51, "650 nm": 51}, "permittivity_at_633_nm": {"ε1": 11, "ε2": 22}, "interband_ε2": {"0.5 eV": 42, "0.75 eV": 24, "1 eV": 19, "1.25 eV": 23, "1.5 eV": 23, "2 eV": 22, "3 eV": 14, "5 eV": 12}, "colour_CIELAB": {"L*": 77, "a*": -3, "b*": 5, "C*": 5}, "sunlight_absorbed_by_an_opaque_piece_percent": 49, "daylight_through_a_10_nm_film_percent": 19, "width_of_hyperbolic_range_eV": 0.0, "absorption_of_a_small_sphere_in_water_um2_per_um3": {"400 to 700 nm": 11, "700 to 1350 nm": 4.0}, "mean_interband_ε2_from_800_to_2500_nm": 24}, "ground_state": {"method": "r²SCAN", "program": "dft", "energy_above_hull_meV_per_atom": 0, "magnetic_order": "none"}, "notes_on_the_results": {"notes": ["The free electrons' plasma energy is 1.64 eV (1.2 across c and 2.3 along c). The plasmon is given for light polarised along c, where the crystal conducts best. That polarisation's ε₁ first rises through zero at 0.13 eV, but with an ε₂ of 298 that is too damped to count as a plasmon. The lowest zero that is sharp, or has little loss, is the plasmon at 20.32 eV.", "Up to 8 eV, the mean ε₂ of the transitions between bands has a local peak of 24 at 1.6 eV. For light polarised along c, the ε₂ of the transitions between bands is already over 1 at 0.3 eV, the lowest energy that is looked at, so no onset is given. A clear window, in which it stays under 1 just above the plasmon, is looked for only where the plasmon lies under 5 eV.", "At 633 nm, depending on the polarisation, it reflects 54% across c and 45% along c, a contrast of 9 points.", "The absorption of a small sphere of it in water has no strong, clear peak between 0.5 and 5 eV, but rises to 42 μm² per μm³ by 5 eV. The sphere's plasmon needs ε₁ near −3.5 and a small ε₂.", "From 0.3 eV, the lowest energy that is looked at, to 1.04 eV, ε₁ is negative for one polarisation and positive for another, and that is the widest of several such stretches. But to count as hyperbolic it has to be larger in size than ε₂ in both, and no such range is 0.05 eV wide. Within that stretch it comes nearest at 0.76 eV, where ε is 25 + 19i across c and −23 + 32i along c."]}, "run_times": {"this_property": ["r²SCAN single point with independent-particle optics (20 atoms, 224 k-points, 112-point k-mesh for the optics, 284 bands, k·p interpolation between the k-points): 2.1 min on 4 vCPUs (AMD EPYC)."]}}